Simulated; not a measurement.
{"formula": "Pd2OF2", "space_group": "I4_1/amd", "property": "relaxed structure and formation energy", "method": {"name": "r²SCAN", "program": "dft", "known_error": "On oxides and halides in our tests, it missed measured formation enthalpies by 0.07 eV per atom and volumes by 1% on average. Its competing phases and elements may have used any of our builds. Put on one zero, their energies agreed within 0.13 meV per atom in nine of ten, but about one magnetic run in fifty ended in another state."}, "notes": ["A learned potential took the relaxation's first steps, and DFT finished it. No distortion of lower symmetry was looked for, except any that an order of spins or orbitals brings, so the crystal may be unstable against one.", "The hull is built from a list of measured and predicted phases of these elements, in the same method. Most of those were relaxed by a learned potential and then loosely by DFT, which in a few left the potential's cell as it was.", "In our tests the cohesive energies of 22 transition metals missed by 0.4 eV per atom on average, and a compound carries its elements' errors in proportion.", "The formation energy is relative to fcc Pd (ferromagnetic in r²SCAN, unlike the real metal; the moments lower that metal by about 10 meV per Pd atom), O₂ molecules and F₂ molecules.", "Our list of phases has no other structure of this formula, so none was compared.", "In our tests on compounds of Rh, Ir, Pd, Pt or Au with oxygen or a halogen, the gap in r²SCAN was typically 30 to 50% narrower than HSE06's, which may itself be too wide."], "structure": {"origin_choice": 2, "cell": {"a": 6.006, "c": 10.414}, "sites": [["Pd", "8c", 0, 0, 0], ["O", "4a", 0, 0.75, 0.125], ["F", "8e", 0, 0.25, 0.1309]], "relaxed_in": "r²SCAN", "before_relaxation": {"source": "a calculated one from the Open Quantum Materials Database", "space_group": "I4_1/amd", "origin_choice": 2, "cell": {"a": 6.012, "c": 10.081}, "sites": [["Pd", "8c", 0, 0, 0], ["O", "4a", 0, 0.75, 0.125], ["F", "8e", 0, 0.25, 0.1413]]}}, "values": {"formation_energy_eV_per_atom": -0.973, "energy_above_hull_meV_per_atom": 109, "cohesive_energy_eV_per_atom": 3.53, "band_gap_eV": 1.21, "gap_is_direct": true, "least_direct_gap_eV": 1.21, "density_g_per_cm3": 4.72, "volume_Å3_per_atom": 18.78, "magnetic_order": "none", "dimensions_of_bonding": 3, "is_polar": false, "nearest_neighbours_Å": {"Pd–O": 1.99, "Pd–F": 2.03}, "neighbours": {"Pd": "2 O at 1.99 Å and 2 F at 2.03 Å [PdO₂F₂ square, angles 83 to 97°]", "O": "4 Pd at 1.99 Å", "F": "2 Pd at 2.03 Å (96° apart)"}, "shortest_distances_of_other_pairs_Å": {"Pd–Pd": 3.0}, "lowest_mixture_of_other_formulas": [{"formula": "PdF2", "space_group": "Pa-3", "share_of_atoms": 0.6, "formation_energy_eV_per_atom": -1.412, "structure_is_from": "the Materials Project"}, {"formula": "PdO", "space_group": "P4_2/mmc", "share_of_atoms": 0.4, "formation_energy_eV_per_atom": -0.586, "structure_is_from": "the Materials Project"}], "energy_above_that_mixture_meV_per_atom": 109}, "notes_on_the_results": {"notes": ["Through its 2 O and 2 F, Pd shares edges with 2 Pd, and corners with 4 Pd (Pd–O–Pd 115°).", "The PdF₂ in the mixture lies 2 meV per atom below its usual form, which is in space group P4_2/mnm (COD 2310524).", "The relaxed crystal is itself among the listed phases, one from OQMD.", "No moments survive from a start with parallel spins.", "The band gap is direct, at a point near k = (0.11, 0.11, 0). The valence bands are as high at Γ, to within 0.01 eV. The conduction bands are as low at a point near k = (0.22, 0, 0), to within 0.01 eV. Here k is in the reciprocal axes of the conventional cell."]}, "run_times": {"relaxation_and_ground_state": ["The learned potential PET-MAD, first guess at the structure, which DFT may not use (10 atoms): 11 s on 4 vCPUs (AMD EPYC).", "r²SCAN single point, 2 runs (10 atoms): 13 s (75 k-points, spin-polarised) and 17 s (200 k-points) on 4 vCPUs (Intel Xeon).", "r²SCAN relaxation (10 atoms, 75 k-points, 5 steps): 22 s on 4 vCPUs (Intel Xeon).", "r²SCAN single point with band energies, 2 runs (10 atoms, 75 k-points): 15 s (bands at 20 k-points) and 17 s (bands at 39 k-points) on 4 vCPUs (Intel Xeon).", "Together these used 6.3 vCPU-minutes."]}}